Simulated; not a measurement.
{"formula": "NpIr5P2", "space_group": "Immm", "property": "electric field gradients and quadrupole couplings", "method": {"name": "r²SCAN", "program": "our DFT code", "known_error": "In our tests on 74 crystals, none a known magnet or with a U, 83 quadrupole couplings lay typically 10% from the measured ones, but small ones can be far off, and in four salts with nearly degenerate d orbitals Fe's Mössbauer splittings were mostly 1.6 to 3 times too large."}, "notes": ["The gradients are for atoms at rest. Vzz is the tensor's principal value of largest size. A coupling is the size of eQVzz/h, for the isotope's tabulated quadrupole moment Q (Stone, IAEA, INDC(NDS)-0833, 2021). A site's number counts its element's sites in the structure's order. The gradients are calculated with harder PAW data than usual, which can change the gradients at elements other than Ir by about a tenth.", "Spin–orbit coupling is left out, which can move the gradients at and beside Np and Ir. In our tests it moved some heavy elements' by next to nothing, and Bi's in Bi₂Se₃ by over half.", "The gradients are those of the magnetic state, whose order, uneven filling of the orbitals or slight distortion can give a site a gradient or an asymmetry that the structure's symmetry forbids. Where it makes a site's atoms differ, the largest is given. An NQR line leaves out the hyperfine field of that order, which would split it.", "The remaining notes are on the crystal's structure and ground state.", "A partly filled 5f shell has several states in r²SCAN, and a calculation can end in one that is up to 0.1 eV per atom above the lowest, with another gap and another ranking of the magnetic orders. In our tests, r²SCAN's volumes for metals with moments on uranium, plutonium or americium ran from 6% too small to 15% too large.", "The ground state's moments on neptunium are the spins alone, without the orbital moments that spin–orbit coupling brings. The real moments on neptunium, and their order, may be quite different, and in many such metals they vanish.", "DFT can miss strong correlation in the 5f bands of neptunium, so the real states at the Fermi level may be quite different.", "r²SCAN can give a metal moments that are too large, or that the real one lacks, and can choose the wrong order."], "caution": "Some of these results are doubtful; see the notes after them.", "values": {"sites": {"Np": {"Vzz_1e21_V_per_m2": null}, "P": {"Vzz_1e21_V_per_m2": 6.36, "asymmetry": 0.19}}}, "structure": {"cell": {"a": 3.921, "b": 6.801, "c": 9.288}, "sites": [["Np", "2a", 0, 0, 0], ["Ir", "2d", 0.5, 0, 0.5], ["Ir", "8l", 0, 0.2071, 0.3552], ["P", "4j", 0.5, 0, 0.252]], "relaxed_in": "r²SCAN", "starting_structure": "a calculated one from the Alexandria database"}, "ground_state": {"method": "r²SCAN", "program": "our DFT code", "energy_above_hull_meV_per_atom": 0, "magnetic_order": "antiferromagnetic"}, "notes_on_the_results": {"notes": ["In 10²¹ V/m², Vzz comes out as +23.7 (asymmetry 0.18) at Np. That isn't given as a value, since the f shell may be partly filled, and this calculation can't be relied on for which of its orbitals are filled.", "By Löwdin's projections, Ir1's d orbitals hold 7.97 electrons, and dxy + dx²−y² − (dxz + dyz)/2 − dz² is −0.21, with z along the axis of Vzz; Ir2's d orbitals hold 7.99 electrons, and dxy + dx²−y² − (dxz + dyz)/2 − dz² is +0.13, with z along the axis of Vzz. These counts move charge from anions to cations, so they compare only between sites with like neighbours, and to about 0.03 electron. A positive imbalance makes Vzz more positive, but uneven p orbitals, which aren't counted, often outweigh it.", "The gradient at Ir1 and Ir2 is less sure than the known error says. In our repeats of gradients over 0.3 × 10²¹ V/m² that passed our other checks, our DFT code's and VASP's sizes differed by over a quarter at 17 of 48 sites of Ni and 12 of 44 of Ir, against 4% of all others.", "At P, a coarser mesh of k-points may change the gradient by up to a quarter, or by 0.04 × 10²¹ V/m² where it is small."]}, "run_times": {"this_property": ["Our DFT code, r²SCAN single point with electric field gradients, 2 runs (16 atoms, spin-polarised, 800 eV cutoff): 14 min (360 k-points) and 22 min (770 k-points) on 16 vCPUs (Intel Xeon).", "Our DFT code, r²SCAN single point (16 atoms, 360 k-points, spin-polarised): 2.3 min on 16 vCPUs (Intel Xeon).", "Together these used 10 vCPU-hours."]}}